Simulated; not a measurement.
{"formula": "Y2Ir2Sn", "space_group": "Immm", "property": "optical response and colour of a metal", "method": {"name": "r²SCAN", "program": "dft", "known_error": "In our tests on 21 metals, its reflectance near 633 nm missed the measured one by 4 percentage points in the median, but by 19 to 28 in copper, TiN and AuAl₂, and in an earlier test by 38 in VN."}, "notes": ["The spectrum is that of independent particles, without local fields or spin–orbit coupling. The free electrons' damping isn't calculated, but taken as 0.1 eV. The transitions between bands are smeared by 0.1 eV, and their lifetimes, which would smooth peaks and dips, are left out.", "A reflectance is a flat surface's at normal incidence, and the colour is that of its mirror reflection in daylight. They and ε are means over polarisations. The film is free-standing and has that mean ε, and the sunlight is AM1.5G. The sphere is far smaller than the wavelength, and a value for a range is a mean over photon energy. The dip is the lowest clear local minimum from 390 to 750 nm, and its place is only rough.", "The lowest plasmon is taken as the first energy at which ε₁ rises through zero with an ε₂ under 2, or under 5 if that zero is sharp. The strongest peak of energy loss can lie far higher. Over 8 eV ε₁ often grazes zero, so the plasmon can be many eV wide, and another zero could have counted. Its energy hasn't been tested against measurement."], "structure": {"cell": {"a": 4.349, "b": 5.842, "c": 8.461}, "sites": [["Y", "4i", 0, 0, 0.2955], ["Ir", "4g", 0, 0.2808, 0], ["Sn", "2b", 0, 0.5, 0.5]], "relaxed_in": "r²SCAN", "starting_structure": "a calculated one from the Alexandria database"}, "values": {"unscreened_plasma_energy_of_free_electrons_eV": 3.94, "least_unscreened_plasma_energy_over_polarisations_eV": 3.21, "polarisation_of_plasmon_and_onset": "along a", "lowest_plasmon_eV": 12.69, "interband_onset_eV": null, "reflectance_percent": {"450 nm": 43, "550 nm": 41, "633 nm": 45, "650 nm": 46}, "permittivity_at_633_nm": {"ε1": 4.3, "ε2": 13}, "dip_in_reflectance": {"wavelength_nm": 550, "reflectance_percent": 41}, "interband_ε2": {"0.5 eV": 65, "0.75 eV": 31, "1 eV": 19, "1.25 eV": 15, "1.5 eV": 15, "2 eV": 13, "3 eV": 16, "5 eV": 8.5}, "colour_CIELAB": {"L*": 71, "a*": 3, "b*": -1, "C*": 3}, "sunlight_absorbed_by_an_opaque_piece_percent": 48, "daylight_through_a_10_nm_film_percent": 32, "width_of_hyperbolic_range_eV": 0.0, "absorption_of_a_small_sphere_in_water_um2_per_um3": {"400 to 700 nm": 14, "700 to 1350 nm": 7.7}, "mean_interband_ε2_from_800_to_2500_nm": 25}, "ground_state": {"method": "r²SCAN", "program": "dft", "energy_above_hull_meV_per_atom": 22, "magnetic_order": "none"}, "notes_on_the_results": {"notes": ["The free electrons' plasma energy is 3.94 eV (4.9 along a, 3.2 along b and 3.5 along c). The plasmon is given for light polarised along a, where the crystal conducts best. That polarisation's ε₁ first rises through zero at 2.16 eV, but with an ε₂ of 9.1 that is too damped to count as a plasmon. The lowest zero that is sharp, or has little loss, is the plasmon at 12.69 eV.", "For light polarised along a, the ε₂ of the transitions between bands is already over 1 at 0.3 eV, the lowest energy that is looked at, so no onset is given. A clear window, in which it stays under 1 just above the plasmon, is looked for only where the plasmon lies under 5 eV.", "At 633 nm, by axis, ε is −3.3 + 11i along a, 11 + 18i along b and 5.1 + 11i along c. Depending on the polarisation, it reflects 51% along a, 47% along b and 39% along c, a contrast of 12 points.", "The absorption of a small sphere of it in water has no strong, clear peak between 0.5 and 5 eV, but rises to 58 μm² per μm³ by 5 eV. The sphere's plasmon needs ε₁ near −3.5 and a small ε₂.", "From 3.13 eV to 5.09 eV, ε₁ is negative for one polarisation and positive for another, and that is the widest of several such stretches. But to count as hyperbolic it has to be larger in size than ε₂ in both, and no such range is 0.05 eV wide. Within that stretch it comes nearest at 4.38 eV, where ε is 2.6 + 9.8i along a, −2.9 + 11i along b and −1.5 + 9.3i along c.", "The remaining notes are on the crystal's structure and ground state.", "The crystal lies 22 meV per atom above another structure of this formula, one from Alexandria in space group C2/c."]}, "run_times": {"this_property": ["r²SCAN single point with independent-particle optics (5 atoms, 576 k-points, 288-point k-mesh for the optics, 88 bands, k·p interpolation between the k-points): 40 s on 4 vCPUs (AMD EPYC)."]}}